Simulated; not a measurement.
{"formula": "Sc6Fe2Si", "space_group": "Immm", "property": "relaxed structure and formation energy", "method": {"name": "r²SCAN", "program": "dft", "known_error": "On magnetic metals in our tests, it missed measured formation enthalpies by 0.08 eV per atom and volumes by 2% on average. Its competing phases and elements may have used any of our builds. Put on one zero, their energies agreed within 0.13 meV per atom in nine of ten, but about one magnetic run in fifty ended in another state."}, "notes": ["The hull is built from a list of measured and predicted phases of these elements, in the same method. Most of those were relaxed by a learned potential and then loosely by DFT, which in a few left the potential's cell as it was.", "In our tests the cohesive energies of 22 transition metals missed by 0.4 eV per atom on average, and a compound carries its elements' errors in proportion.", "The states at the Fermi level are averaged over about 0.1 eV.", "A label such as Sc1 counts that element's sites, in the structure's order.", "The formation energy is relative to hcp Sc (ferromagnetic in r²SCAN, unlike the real metal; the moments lower that metal by about 40 meV per Sc atom), ferromagnetic bcc Fe and diamond Si.", "Our list of phases has no other structure of this formula, so none was compared.", "r²SCAN puts the magnetic metals Cr, Fe and Co too low in energy beside many of their compounds, so one that has been made can seem unstable, most of all where that element is among its competing phases. In our tests, the formation energies of CoSb, Co₂P, Zr₂Co, HfCo₂, FeGe, FeSi and Cr₃Si lay about 0.1 to 0.2 eV per atom above measured ones, but those of Pt's alloys with Cr or Fe (CrPt₃, FePt, FePt₃ and Fe₃Pt) lay about as far below.", "r²SCAN can give a metal moments that are too large, or that the real one lacks, and can choose the wrong order."], "caution": "Some of these results are doubtful; see the notes after them.", "values": {"formation_energy_eV_per_atom": -0.197, "energy_above_hull_meV_per_atom": 98, "cohesive_energy_eV_per_atom": 4.44, "band_gap_eV": 0.0, "states_at_fermi_level_per_eV_per_atom": 0.72, "unenhanced_sommerfeld_coefficient_mJ_per_K2_per_mol_of_atoms": 1.69, "density_g_per_cm3": 3.83, "volume_Å3_per_atom": 19.74, "magnetic_order": "ferromagnetic", "kind_of_order_is_decided_in_this_method": false, "net_moment_μB_per_formula_unit": 1.68, "dimensions_of_bonding": 3, "is_polar": false, "nearest_neighbours_Å": {"Fe–Fe": 2.14, "Sc–Fe": 2.6, "Sc–Si": 2.84}, "neighbours": {"Sc1": "2 Fe at 2.65 and 2.89 Å, 2 Si at 2.84 and 2.95 Å and 9 Sc at 3.22 to 3.55 Å", "Sc2": "3 Fe (1 at 2.60 and 2 at 2.72 Å), 1 Si at 3.10 Å and 9 Sc at 3.22 to 3.33 Å", "Sc3": "3 Fe (2 at 2.79 and 1 at 2.92 Å), 2 Si at 2.89 and 3.44 Å and 9 Sc at 3.17 to 3.33 Å", "Fe1": "1 Fe at 2.27 Å, 8 Sc (2 at 2.65, 4 at 2.72 and 2 at 2.92 Å) and 1 Si at 3.23 Å", "Fe2": "1 Fe at 2.14 Å and 8 Sc (2 at 2.60, 4 at 2.79 and 2 at 2.89 Å)", "Si1": "12 Sc (4 at 2.95, 4 at 3.10 and 4 at 3.44 Å) [icosahedron]", "Si2": "8 Sc (4 at 2.84 and 4 at 2.89 Å) and 2 Fe at 3.23 Å"}, "lowest_mixture_of_other_formulas": [{"formula": "Sc", "share_of_atoms": 0.37}, {"formula": "ScFe2", "space_group": "Fd-3m", "share_of_atoms": 0.333, "formation_energy_eV_per_atom": -0.164, "structure_is_from": "the Materials Project"}, {"formula": "Sc5Si3", "space_group": "P6_3/mcm", "share_of_atoms": 0.296, "formation_energy_eV_per_atom": -0.81, "structure_is_from": "the Materials Project"}], "energy_above_that_mixture_meV_per_atom": 98}, "structure": {"cell": {"a": 8.902, "b": 8.734, "c": 9.141}, "sites": [["Sc", "8l", 0, 0.2968, 0.242], ["Sc", "8m", 0.2058, 0, 0.1808], ["Sc", "8n", 0.2715, 0.3183, 0], ["Fe", "4g", 0, 0.1302, 0], ["Fe", "4i", 0, 0, 0.3829], ["Si", "2b", 0, 0.5, 0.5], ["Si", "2d", 0.5, 0, 0.5]], "relaxed_in": "r²SCAN", "before_relaxation": {"source": "a calculated one from the Alexandria database", "space_group": "Immm", "cell": {"a": 8.668, "b": 8.718, "c": 9.146}, "sites": [["Sc", "8l", 0, 0.3009, 0.2442], ["Sc", "8m", 0.1912, 0, 0.17], ["Sc", "8n", 0.2742, 0.3197, 0], ["Fe", "4g", 0, 0.1693, 0], ["Fe", "4i", 0, 0, 0.3824], ["Si", "2b", 0, 0.5, 0.5], ["Si", "2d", 0.5, 0, 0.5]]}}, "notes_on_the_results": {"notes": ["DFT reaches this structure both by itself and after a learned potential has taken the relaxation's first steps. No distortion of lower symmetry was looked for, except any that an order of spins or orbitals brings, so the crystal may be unstable against one.", "The magnetic order is undecided, since the lowest states are too close to rank with confidence."]}, "run_times": {"relaxation_and_ground_state": ["The learned potential PET-OMat, first guess at the structure, which DFT may not use (18 atoms): 9 s on 4 vCPUs (AMD EPYC).", "r²SCAN single point, 3 runs (18 atoms): from 17 s (3×3×3 k-mesh, spin-polarised) to 21 s (96 k-points, light settings) on 4 vCPUs (AMD EPYC), summing to 58 s.", "r²SCAN single point, 28 runs (spin-polarised): from 9 s (18 atoms, 96 k-points, light settings) to 86 s (72 atoms, 24 k-points, light settings) on 16 vCPUs, summing to 15 min.", "r²SCAN relaxation, 3 runs (spin-polarised): from 31 s (18 atoms, 108 k-points, 7 steps) to 2.3 min (36 atoms, 128 k-points, 4 steps) on 16 vCPUs (AMD EPYC), summing to 3.4 min.", "r²SCAN single point, 2 runs (18 atoms, 96 k-points, spin-polarised, light settings): 25 to 33 s each on 16 vCPUs (AMD EPYC).", "r²SCAN single point with band energies (18 atoms, 256 k-points, bands at 153 k-points, spin-polarised): 64 s on 16 vCPUs (AMD EPYC).", "Together these used 5.6 vCPU-hours."]}}